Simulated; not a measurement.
{"formula": "Cs3Pb2PaTe6", "space_group": "C2/m", "property": "orbital make-up of the electronic states", "method": {"name": "r²SCAN+rVV10, with Löwdin's projections of the states", "program": "our DFT code", "known_error": "In our tests on 61 crystals, our DFT code and VASP agreed within 0.05 eV on a centre and 1 point on a share nine times in ten, but another choice of orbitals often changes a share by 10 to 60% of itself, and typically moves a centre by 0.1 eV, or by 0.3 for an early metal's d and 0.7 for a metal's p."}, "notes": ["Our DFT code projects the states on free atoms' orbitals, made orthogonal by Löwdin's method, and our own script averages over energy, so counts and shares are approximate.", "A shell's centre is the mean energy of the middle 80% of its filled states, over all its element's atoms, and its marks are the means around their 10% and 90% points. Its count includes its share of the bonds, so a formally empty shell has one too.", "In reality the 5f states of Pa are much changed by spin–orbit coupling and by correlation, which are left out, so their figures are only a rough guide.", "The shares of the highest filled and the lowest empty state are means over any states that are degenerate with them. Those within 0.3 eV can differ, since a flatter band nearby can outweigh that state.", "The rest of the states lies in shells that aren't named, such as most elements' outer s, or in no orbital, as between the atoms. Most metals' empty p shells aren't projected on, so their neighbours' counts and shares take in part of that weight.", "The empty d shell of Cs isn't projected on, so the other atoms' shares take in part of that weight.", "The d shell of Pa is wide enough to take in part of the neighbours' states, so its weight in the filled states can be too high.", "These states are calculated without spin–orbit coupling, which would split Cs 5p, Pb 6p and Te 5p.", "The remaining notes are on the crystal's structure and ground state.", "Few compounds of Pa have been made, so a missing competing phase is likelier than usual.", "Without spin–orbit coupling, the gap in r²SCAN+rVV10 of a compound of Pb, Bi or Po can be far wider than the real one, as it is in PbTe and Bi₂Te₃.", "With spin–orbit coupling a gap in r²SCAN+rVV10 is usually too narrow, so it needn't be nearer the real one than the gap without."], "structure": {"cell": {"a": 8.096, "b": 13.961, "c": 9.125, "beta": 106.93}, "sites": [["Cs", "2a", 0, 0, 0], ["Cs", "4g", 0, 0.3225, 0], ["Pb", "4h", 0, 0.1648, 0.5], ["Pa", "2d", 0, 0.5, 0.5], ["Te", "4i", 0.2567, 0, 0.6978], ["Te", "8j", 0.2188, 0.3444, 0.6919]], "relaxed_in": "r²SCAN+rVV10", "starting_structure": "a calculated one from the Alexandria database"}, "values": {"filled_shells": {"Cs 5p": {"electrons_per_atom": 6.0, "centre_eV": -8.56, "lower_mark_eV": -8.9, "upper_mark_eV": -8.4}, "Pb 6s": {"electrons_per_atom": 2.0, "centre_eV": -7.0, "lower_mark_eV": -9.6, "upper_mark_eV": -1.7}, "Pb 6p": {"electrons_per_atom": 1.7, "centre_eV": null, "lower_mark_eV": null, "upper_mark_eV": -1.2}, "Pa 6d": {"electrons_per_atom": 2.8, "centre_eV": null, "lower_mark_eV": null, "upper_mark_eV": -0.8}, "Pa 5f": {"electrons_per_atom": 1.7, "centre_eV": -0.69, "lower_mark_eV": -1.7, "upper_mark_eV": -0.2}, "Te 5s": {"electrons_per_atom": 1.7, "centre_eV": -9.99, "lower_mark_eV": -10.6, "upper_mark_eV": -8.0}, "Te 5p": {"electrons_per_atom": 4.6, "centre_eV": -1.36, "lower_mark_eV": -2.9, "upper_mark_eV": -0.4}}, "shares_within_0.3_eV_of_the_valence_band_top_percent": {"Te 5p": 74, "Pa 5f": 12, "Pb 6s": 9, "Pa 6d": 2, "Pb 6p": 1, "the rest": 2}, "shares_within_0.3_eV_of_the_conduction_band_bottom_percent": {"Pa 5f": 93, "Te 5p": 4, "Pb 6p": 2, "the rest": 1}, "shares_of_the_highest_filled_state_percent": {"Te 5p": 70, "Pa 5f": 14, "Pb 6s": 13, "the rest": 3}, "shares_of_the_lowest_empty_state_percent": {"Pa 5f": 98, "Pb 6p": 1, "the rest": 1}}, "ground_state": {"method": "r²SCAN+rVV10", "program": "our DFT code", "energy_above_hull_meV_per_atom": 0, "magnetic_order": "none"}, "notes_on_the_results": {"notes": ["Part of Pb 6p lies far down, among the s bands, which pull its lower mark down to −9.3 eV, and can pull its centre too, which comes out at −2.79 eV, so neither is given as a value.", "Part of Pa 6d lies far down, among the s bands, which pull its lower mark down to −10.0 eV, and can pull its centre too, which comes out at −2.83 eV, so neither is given as a value.", "Energies are from the valence-band top, and states are counted down to −12 eV, or −17 for Cs 5p, Pb 6s, Pb 6p, Pa 6d, Te 5s and Te 5p. A shell may have gaps between its marks, so its centre is a mean and needn't be a level. Weight in a distant band can pull a mark far out, and the centre too.", "The highest energy at which Cs 5p holds most of the states is −8.18 eV, and the next band begins 0.40 eV above that."]}, "run_times": {"this_property": ["Our DFT code, r²SCAN+rVV10 single point with density of states (12 atoms, 48 k-points, 448-point k-mesh for the density of states): 90 s on 16 vCPUs (Intel Xeon)."]}}